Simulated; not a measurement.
{"step": "Ru(CH2CHCHCH)* → Ru* + CH2CHCHCH*", "face": "Ru(0001)", "about": "Part of a network of reactions for the thermal atomic layer deposition of Ru on itself. The slab was cut from the crystal at rev-vdW-DF2's lattice (a = 2.711, c = 4.276 Å), and is 6.4 Å thick, with its lowest 50% of atoms held. In rev-vdW-DF2's tests of this slab with Cl, CO and an adatom, a finer k-mesh than the energies' moved an energy of adsorption by up to 0.01 eV (0.5%), a wider cell (where the site was the same) by 0.01 eV (0.6%), and more held layers by 0.07 eV (3.3%), where the percentages are of those energies' mean size.", "method": "Plane-wave PAW DFT in our DFT code. rev-vdW-DF2 made the structures and vibrations, from starts that learned potentials proposed, and r²SCAN+rVV10, optB88-vdW and RPBE are single points on those structures. optB88-vdW is close kin to rev-vdW-DF2, so their agreement shows little, and RPBE has no dispersion, so it binds large fragments too weakly. A star marks what is adsorbed. Each fragment is alone in its cell on a clean face, where a film that grows is crowded and rough. Energies are electronic, with no zero-point energy unless they say so. The slab is Ru64, with its lowest 32 atoms held, in a cell of 1.02 nm² by 22.5 Å, with a dipole correction. Its k-mesh is 2×2 shifted for structures and 3×3 shifted for energies, which are extrapolated from a Gaussian smearing of 0.2 eV. Each energy had a search for lower electronic states. rev-vdW-DF2's also tested for a magnet, and the other methods have spin only where it found one. Wavenumbers are with the slab held still, so by the reduced mass the stretch of a bond to one of its atoms is too low, by up to about half where that atom is much the lighter. Reactants and products are each at their lowest found, and apart, from runs that aren't among those timed here. Atoms count as bonded within 1.22 times the sum of their covalent radii plus 0.1 Å, and hollows of different stacking aren't told apart.", "search": "The learned potential PET-MAD began 32 scans, and refined the lowest, which it also tried at 24 other places. Another learned potential climbed from 32 copies of the lowest tops. DFT tried 4 of the lowest paths, and a lower one may exist. Moves between sites and conformers are taken to be faster than the step. One calculator jumped between all these structures, which is the likely cause of any warning on its trajectory's energy.", "known_errors": ["Against 15 barriers of small molecules on Ru, Rh, Ir and NiAl, derived from measurements (three are those of functionals that match molecular beams, one of them RPBE), the mean absolute error was 0.41 eV (46% of the mean size) in rev-vdW-DF2, 0.50 (55%) in r²SCAN+rVV10, 0.35 (39%) in optB88-vdW and 0.16 (18%) in RPBE. On average rev-vdW-DF2 put the 7 from the gas 0.56 eV (77%) too low, the 5 splittings on the surface 0.29 eV (31%) too low and the 3 recombinations 0.28 eV (22%) too high. In rev-vdW-DF2, 29 differences between them of over 0.2 eV (0.87 on average) were 58% off, and 86% had the right sign. So rev-vdW-DF2 missed our pass mark (0.2 eV and 25%, with differences under 50% off and 85% right in sign). RPBE met it. Trends between faces are barely tested. No measured case had a halogen, a precursor or a large ligand, or was on Mo or a silicide.", "In all 26 whole reactions that were checked against tabulated enthalpies (of metal halides, carbonyls and RuO₄), all four methods put the way from the gaseous precursor to the film too far uphill, by a mean 1.6 to 1.9 eV a molecule (47% to 57% of the mean size). Their spread doesn't show this error, and how it's shared among the steps is unknown.", "A random 162 steps were searched again on PET-MAD alone, about three times as hard and from another seed. In rev-vdW-DF2 its top was over 0.1 eV lower (about 14% of a typical barrier) in 24, and that much higher in 11. Only 10 of the lower ones were converged saddles that lead to the products, and those were at most 0.5 eV lower.", "As a test of the program alone, VASP made r²SCAN+rVV10 single points on the same structures for 1099 steps of smaller fragments without spin. Its barriers differed from our DFT code's by a mean 0.004 eV (0.6% of their mean size), and by at most 0.03."], "outcome": "The top is a saddle that was converged on DFT's forces, with a negative curvature along its mode. DFT relaxations from its two sides gave the structures before and after it. Those could stop at 0.05 eV/Å, so either may be a shelf and no true minimum.", "top_above_the_reactants_eV": {"r²SCAN+rVV10": 0.6, "optB88-vdW": 0.6, "RPBE": 0.82}, "reaction_energy_eV": {"rev-vdW-DF2": -0.21, "r²SCAN+rVV10": -0.22, "optB88-vdW": -0.19, "RPBE": -0.04, "range": "0.18 eV, 109% of their mean size (0.03 eV without RPBE)", "signs": "agree"}, "rates": {"about": "By transition-state theory, at kT/h over the highest in free energy of the top and the two sides, with no tunnelling, diffusion or count of equivalent paths. Where two fragments meet, a constant is per site, and is to be multiplied by both coverages. The adsorbate's atoms vibrate harmonically on a rigid slab, with imaginary modes and those under 50 cm⁻¹ raised to that, which understates the entropy of what is loosely bound.", "°C": [200, 300, 400], "forward": {"rev-vdW-DF2_zero_point_change_to_the_top_eV": -0.11, "rev-vdW-DF2_prefactor_over_the_top_at_300_°C_per_s": "4.3e+12", "log10_rate_constant_per_s": {"rev-vdW-DF2": [8.2, 9.0, 9.6], "r²SCAN+rVV10": [7.4, 8.4, 9.0], "optB88-vdW": [7.5, 8.4, 9.1], "RPBE": [5.1, 6.4, 7.4], "range": [3.1, 2.6, 2.2], "range_without_RPBE": [0.8, 0.6, 0.6]}}, "backward": {"rev-vdW-DF2_zero_point_change_to_the_top_eV": -0.12, "rev-vdW-DF2_prefactor_over_the_top_at_300_°C_per_s": "3.3e+12", "log10_rate_constant_per_s": {"rev-vdW-DF2": [5.8, 7.0, 7.9], "r²SCAN+rVV10": [5.0, 6.3, 7.3], "optB88-vdW": [5.4, 6.7, 7.6], "RPBE": [4.6, 6.0, 7.0], "range": [1.2, 1.0, 0.9], "range_without_RPBE": [0.8, 0.7, 0.6]}}}, "in_rev-vdW-DF2": {"apart": {"Ru(CH2CHCHCH)*": "Ru to 3 Ru; C to 3 Ru; H to 1 Ru; C to 1 Ru", "Ru*": "Ru to 3 Ru", "CH2CHCHCH*": "C to 3 Ru; H to 1 Ru; C to 1 Ru (×3)"}, "along_the_path": {"before": {"eV_against_the_top_on_the_structures_mesh": -0.43, "parting_Ru1–C8_Å": 2.12, "bonded": "Ru to 3 Ru; C to 3 Ru; H to 1 Ru; C to 1 Ru; C to 2 Ru"}, "top": {"eV_against_the_top_on_the_structures_mesh": 0.0, "parting_Ru1–C8_Å": 3.05, "bonded": "Ru to 3 Ru; C to 3 Ru; C to 1 Ru (×2); C to 2 Ru"}, "after": {"eV_against_the_top_on_the_structures_mesh": -0.3, "parting_Ru1–C8_Å": 3.9, "bonded": "Ru to 3 Ru; C to 3 Ru; H to 1 Ru; C to 1 Ru (×3)"}}, "at_the_top": {"bonds_to_the_slab_Å": {"Ru1–Ru(s)": [2.34, 2.35, 2.58], "C2–Ru(s)": [2.04, 2.18, 2.31], "C4–Ru(s)": [2.2], "C6–Ru(s)": [2.16], "C8–Ru(s)": [2.19, 2.52]}, "own_bonds_Å": {"C2–H3": 1.14, "C2–C4": 1.43, "C4–C6": 1.49, "C6–C8": 1.47, "C8–H9": 1.17}, "bader_charge_e": -0.77, "bader_charges_e": {"Ru1": -0.02, "C2": -0.4, "C4": -0.1, "C6": -0.11, "C8": -0.23}, "work_function_eV": {"clean": 5.3, "with_it": 4.44}, "d_band_centre_of_the_bonded_atoms_when_clean_eV": -1.46, "largest_move_of_a_slab_atom_Å": 0.15, "wavenumbers_cm-1": "192i 89 117 150 200 249 302 354 393 421 474 543 557 695 743 818 856 934 1030 1056 1105 1175 1245 1276 1311 2074 2523 2926 2933 2970", "structure_Å": "Ru1 0.00 0.00 1.79; C2 -4.45 2.04 1.51; H3 -4.43 3.08 1.98; C4 -3.56 1.09 2.11; H5 -2.82 1.43 2.85; C6 -3.88 -0.37 2.09; H7 -4.74 -0.68 2.70; C8 -2.75 -1.30 1.98; H9 -1.76 -0.89 2.44; H10 -2.91 -2.31 2.40; Ru(s) 1.21 -0.98 0.05; Ru(s) -0.25 1.57 0.06; Ru(s) -1.68 -0.99 0.09; Ru(s) -5.74 1.42 0.05; Ru(s) -2.96 1.45 0.03; Ru(s) -4.31 3.81 0.04; Ru(s) -4.31 -0.89 0.04"}}, "run_times": ["a search for a fragment's poses with the learned potential PET-MAD (74 atoms): 727 s on 16 vCPUs (AMD EPYC).", "a search for a step's saddles with the learned potential PET-MAD (74 atoms): 1,429 s on 16 vCPUs (AMD EPYC).", "rev-vdW-DF2 search for a saddle and its ends in our DFT code, with the learned potential PET-MAD choosing the steps, 2 runs (74 atoms): 577 to 950 s each on 16 vCPUs (AMD EPYC).", "rev-vdW-DF2 relaxation of a slab in our DFT code (64 atoms): 29 s on 16 vCPUs (AMD EPYC).", "rev-vdW-DF2 single point on a slab in our DFT code, with a search for lower electronic states, 3 runs (64 to 74 atoms): 16 to 395 s each on 16 vCPUs (AMD EPYC).", "r²SCAN+rVV10 single point on a slab in our DFT code, with a search for lower electronic states, 2 runs (64 to 74 atoms): 130 to 199 s each on 16 vCPUs (AMD EPYC).", "optB88-vdW single point on a slab in our DFT code, with a search for lower electronic states, 2 runs (64 to 74 atoms): 32 to 60 s each on 16 vCPUs (AMD EPYC).", "RPBE single point on a slab in our DFT code, with a search for lower electronic states, 2 runs (64 to 74 atoms): 24 to 62 s each on 16 vCPUs (AMD EPYC).", "searches for saddles and their ends with a learned potential, and not DFT (74 atoms): 21 s on one shared H100.", "rev-vdW-DF2 force constants of an adsorbate by finite differences in our DFT code, 2 runs (74 atoms): 407 to 475 s each on 16 vCPUs (AMD EPYC)."]}